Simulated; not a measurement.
{"formula": "As2S3", "space_group": "P2_1/c", "property": "relaxed structure and ground state", "method": {"name": "r²SCAN+rVV10", "program": "dft", "in_general": "The crystal is relaxed with density functional theory in a plane-wave PAW code, using r²SCAN+rVV10, with spin. That is r²SCAN, a meta-GGA functional, with the nonlocal rVV10 term for dispersion forces. DFT starts from a learned potential's guess (PET-MAD or PET-OMat) where that lies near the starting structure, and from the starting structure too where the guess goes far. A few collinear magnetic orders are tried wherever a moment survives, and the relaxation keeps the starting symmetry unless such an order lowers it. All this is at 0 K, for perfectly ordered crystals, without zero-point energy, spin–orbit coupling or a Hubbard U."}, "structure": {"cell": {"a": 4.28, "b": 9.634, "c": 12.196, "beta": 110.06}, "sites": [["As", "4e", 0.0988, 0.3074, 0.2342], ["As", "4e", 0.3759, 0.179, 0.0129], ["S", "4e", 0.0572, 0.706, 0.1224], ["S", "4e", 0.1669, 0.1027, 0.1516], ["S", "4e", 0.3868, 0.6222, 0.9006]], "relaxed_in": "r²SCAN+rVV10", "starting_structure": "a measured one from the Crystallography Open Database", "before_relaxation": {"space_group": "P2_1/c", "cell": {"a": 4.256, "b": 9.577, "c": 12.191, "beta": 109.75}, "sites": [["As", "4e", 0.098, 0.3083, 0.2353], ["As", "4e", 0.374, 0.1788, 0.0132], ["S", "4e", 0.0634, 0.7065, 0.1223], ["S", "4e", 0.1627, 0.1028, 0.1526], ["S", "4e", 0.3934, 0.6213, 0.9015]]}}, "values": {"volume_Å3_per_atom": 23.61, "density_g_per_cm3": 3.46, "formation_energy_eV_per_atom": -0.172, "cohesive_energy_eV_per_atom": 3.24, "band_gap_eV": 2.08, "least_direct_gap_eV": 2.35, "magnetic_order": "none"}, "measured": ["Measured at an unlisted temperature: a = 4.256 Å, b = 9.577 Å, c = 12.191 Å and β = 109.75° (Mullen and Nowacki, Zeitschrift für Kristallographie 136, 48, 1972; COD 9008211). The relaxed volume is 1.0% larger. In the measured cell, the relaxed fractional coordinates put every atom within 0.03 Å of its measured place."], "notes_on_the_results": {"notes": ["Relaxed As₂S₃: space group P2_1/c, 20 atoms in the primitive cell, 23.61 Å³ per atom, 3.46 g/cm³", "Neighbours: As1 has 3 S (1 at 2.27, 1 at 2.28 and 1 at 2.29 Å) [AsS₃ trigonal pyramid]. As2 has 3 S (1 at 2.25, 1 at 2.29 and 1 at 2.30 Å) [AsS₃ trigonal pyramid]. S1 has 2 As at 2.29 and 2.30 Å (88° apart). S2 has 2 As at 2.28 and 2.29 Å (101° apart). S3 has 2 As at 2.25 and 2.27 Å (104° apart).", "The strongest bonds, judged by their lengths, form layers, and the shortest contact between those is S–S at 3.28 Å.", "DFT ends in this structure both from the starting structure and from a learned potential's guess.", "Formation energy: −0.172 eV per atom, from grey As (space group R-3m) and orthorhombic S₈ (space group Fddd).", "Magnetism: no moments survive from a start with parallel spins.", "Band gap (r²SCAN+rVV10): 2.08 eV, indirect, from the zone-boundary point k = (0.5, 0, 0) to a point near k = (0.07, 0.29, −0.31). The least direct gap is 2.35 eV, at Γ. Here k is in the reciprocal axes of the conventional cell."]}, "run_times": {"this_calculation": ["r²SCAN+rVV10 single point, 2 runs (20 atoms, 20 k-points, spin-polarised): 34 to 41 s each on 16 vCPUs.", "r²SCAN+rVV10 relaxation, 5 runs (20 atoms): from 20 s (84 k-points, 2 steps) to 1.8 min (20 k-points, 13 steps) on 16 vCPUs, summing to 4.2 min.", "r²SCAN+rVV10 single point with band energies, 3 runs (20 atoms, 20 k-points): from 14 s (bands at 38 k-points) to 28 s (bands at 37 k-points) on 16 vCPUs (Intel Xeon), summing to 61 s.", "Together these used 1.7 vCPU-hours."]}}